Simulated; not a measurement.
{"material": "amorphous Si₃N₄ on monolayer WS₂", "family": "amorphous insulators on monolayer channels", "design": {"channel": "WS2", "host": "Si", "guest": "Si", "share": 0.3, "nitrogen": 1}, "what": "one periodic stack of amorphous Si₃N₄ and monolayer WS₂, with two interfaces", "formula": "W12H8N88S24Si64", "method": "A stack is periodic, with one perfect trigonal prismatic sheet of 12 formula units between the two faces of a film of the insulator. The film was melted and quenched alone by the learned potential PET-MAD, with every mass set to 25 u, and four hydrogens on each face, which extra anions balance (two H₂O in an oxide). Restraints kept it within 21 Å, the anions apart, and each hydrogen on an anion near its face. That potential, with D3's dispersion, laid the sheet on the film and set the stack's height. Then r²SCAN+rVV10 relaxed its atoms for up to about eight steps at Γ, and r²SCAN at one other k-point lined up the sheet and the film's middle by the potentials at their atoms. The insulator's edges are medians over 4 cells of the glass alone, which PET-MAD quenched and r²SCAN relaxed. They are from PBE0 with 1/ε∞ of exact exchange, in one snapshot of PET-MAD's zero-point and 300 K vibrations. The sheet is cut from the 2H crystal, as r²SCAN+rVV10 relaxes that. Its edges are the free sheet's in HSE06, each moved as spin–orbit coupling moves r²SCAN's. The code is our DFT code, but for the crystal, the spin–orbit shifts and the glass's ε∞, which are VASP's.", "check_against_measurements": {"summary": "This method failed its check, against 20 barriers for holes by photoemission on MoS₂ and WS₂ of one or more layers. A change of insulator was 1.31 eV off (root mean square), where 0.5 was allowed and predicting no change gives 1.28. The values were 1.0 eV off, and the worst, one each of TiO₂ and ZnO, 2.5 eV. Three changes of channel on silica were 0.95 eV off, against 0.57. Six conduction edges by internal photoemission were from 0.4 eV too low to 1.4 eV too high. These figures are from before hydrogen was tethered to the anions in the melt. The channel's gap, which the barrier for electrons subtracts, is unchecked, as are the density, the permittivity and the bonds.", "properties": {}}, "caveats": ["The barriers rest on the dipoles of the film's faces, which the potential and the assumed amount of hydrogen set, and the standard errors leave that out. The potential feels no long-range field, and nothing keeps a film unpolarised. So a stack's barriers are for the film's middle, between faces whose own can differ by 2 eV. An insulator that is grown on a sheet may meet it quite differently, and its screening of the sheet's gap isn't included.", "A stack has a gap if r²SCAN gives it over 0.3 eV at its one k-point. The others are averaged in, and the mean is unsound if they are the majority.", "By our own rule, a cell is partly crystallised if its cations' strongest Bragg peak is over half a perfect crystal's. Glassy ones have 0.15 to 0.4 of it, and some lie between.", "The hybrid's gaps of these glasses can miss those of real films by about 2 eV either way. Silica's is 9.9 eV against a measured 8.9 (Afanas'ev and Stesmans, 2000).", "The quick quench leaves defects in some films, such as molecules of water, or silicon with under four anions."], "this_stack": {"electron_barrier_ev": 0.994, "hole_barrier_ev": 1.571, "r2scan_gap_at_one_k_point_ev": 0.012}, "mean_of_all_stacks": {"electron_barrier_ev": 1.307, "hole_barrier_ev": 1.258, "percent_with_a_gap": 62.5}, "partly_crystallised": false, "strongest_bragg_peak_of_the_cations": 0.176, "closest_pair_across_without_hydrogen": {"atoms": "S–N", "angstrom": 3.09}, "hydrogens_on_no_anion": 0, "oxygens_with_two_or_more_hydrogens": 0, "silicons_with_under_four_anions": 5, "quench_ps": 13.8, "structure_from_learned_potential": {"lattice_angstrom": [[10.97, 0.0, 0.0], [-5.485, 9.5, 0.0], [0.0, 0.0, 26.725]], "sites_fractional": [["W", 0.158, 0.6571, 0.0526], ["S", 0.8291, 0.3269, 0.9965], ["S", 0.8276, 0.3265, 0.1132], ["W", 0.3264, 0.9931, 0.0529], ["S", 0.9916, 0.6587, 0.9949], ["S", 0.9956, 0.66, 0.1126], ["W", 0.1604, 0.1588, 0.0543], ["S", 0.8268, 0.8255, 0.9963], ["S", 0.8281, 0.8264, 0.1132], ["W", 0.3263, 0.4922, 0.054], ["S", 0.9938, 0.1593, 0.996], ["S", 0.9941, 0.1594, 0.1131], ["W", 0.495, 0.8259, 0.0527], ["S", 0.1596, 0.4906, 0.9949], ["S", 0.1605, 0.4942, 0.1125], ["W", 0.4938, 0.3263, 0.0547], ["S", 0.1592, 0.9925, 0.9951], ["S", 0.1618, 0.9923, 0.1125], ["W", 0.6605, 0.6596, 0.055], ["S", 0.3275, 0.3254, 0.9959], ["S", 0.3265, 0.3261, 0.1129], ["W", 0.8273, 0.9927, 0.0546], ["S", 0.4945, 0.6578, 0.9954], ["S", 0.4924, 0.6601, 0.1124], ["W", 0.6611, 0.1596, 0.0544], ["S", 0.327, 0.826, 0.9942], ["S", 0.3256, 0.8239, 0.1086], ["W", 0.8281, 0.4934, 0.0546], ["S", 0.4949, 0.1607, 0.996], ["S", 0.4928, 0.158, 0.1124], ["W", 0.9942, 0.8255, 0.0543], ["S", 0.6609, 0.494, 0.9968], ["S", 0.6609, 0.4928, 0.1133], ["W", 0.9946, 0.3263, 0.0546], ["S", 0.6626, 0.9947, 0.9954], ["S", 0.6589, 0.9917, 0.1124], ["Si", 0.5726, 0.6298, 0.4801], ["N", 0.6512, 0.6958, 0.5385], ["Si", 0.6583, 0.1876, 0.4696], ["N", 0.6917, 0.7921, 0.3462], ["Si", 0.1544, 0.2882, 0.7702], ["Si", 0.2336, 0.1569, 0.3877], ["Si", 0.9195, 0.5987, 0.7016], ["N", 0.923, 0.2591, 0.3673], ["N", 0.5607, 0.3996, 0.7322], ["Si", 0.0323, 0.7926, 0.6149], ["N", 0.8264, 0.0731, 0.2991], ["Si", 0.7682, 0.8256, 0.4031], ["N", 0.4225, 0.1992, 0.842], ["N", 0.5484, 0.8079, 0.2805], ["Si", 0.3671, 0.3004, 0.597], ["Si", 0.7948, 0.7909, 0.6572], ["Si", 0.5111, 0.4928, 0.7727], ["N", 0.4444, 0.981, 0.6542], ["Si", 0.9845, 0.4455, 0.3792], ["N", 0.8336, 0.2226, 0.4656], ["N", 0.7661, 0.9836, 0.5687], ["N", 0.1511, 0.7591, 0.4056], ["Si", 0.2921, 0.4518, 0.2794], ["N", 0.7205, 0.3688, 0.8088], ["N", 0.3752, 0.9229, 0.5602], ["N", 0.0629, 0.2172, 0.714], ["Si", 0.3868, 0.781, 0.2605], ["N", 0.3295, 0.375, 0.7564], ["N", 0.8479, 0.8599, 0.2527], ["N", 0.1208, 0.1605, 0.3399], ["N", 0.9801, 0.5002, 0.867], ["N", 0.0327, 0.181, 0.6067], ["Si", 0.0108, 0.0285, 0.4593], ["N", 0.414, 0.5248, 0.3297], ["N", 0.5416, 0.4282, 0.5851], ["N", 0.8732, 0.7524, 0.4142], ["N", 0.8211, 0.1711, 0.664], ["Si", 0.2242, 0.8804, 0.2515], ["Si", 0.5452, 0.7329, 0.7043], ["N", 0.6155, 0.694, 0.6479], ["Si", 0.0022, 0.2054, 0.3188], ["N", 0.6049, 0.2622, 0.4258], ["Si", 0.4001, 0.8505, 0.6983], ["Si", 0.1147, 0.6419, 0.4548], ["N", 0.1112, 0.4072, 0.5311], ["Si", 0.0475, 0.8408, 0.3891], ["N", 0.1949, 0.9263, 0.8186], ["N", 0.2481, 0.6838, 0.4973], ["Si", 0.6239, 0.0361, 0.7653], ["Si", 0.283, 0.5562, 0.5287], ["N", 0.5863, 0.6686, 0.7573], ["N", 0.4958, 0.9846, 0.8144], ["N", 0.0803, 0.2098, 0.4805], ["N", 0.3809, 0.691, 0.6807], ["N", 0.3989, 0.1653, 0.5926], ["N", 0.0787, 0.9591, 0.7367], ["N", 0.4128, 0.7605, 0.3802], ["Si", 0.338, 0.0001, 0.6115], ["N", 0.1374, 0.4515, 0.6495], ["N", 0.2704, 0.8611, 0.7288], ["Si", 0.1027, 0.505, 0.2754], ["Si", 0.9324, 0.1907, 0.8175], ["N", 0.1835, 0.0179, 0.2579], ["Si", 0.8315, 0.126, 0.4139], ["N", 0.0107, 0.6465, 0.6471], ["N", 0.5517, 0.9927, 0.4712], ["N", 0.1761, 0.9354, 0.6398], ["N", 0.6289, 0.2596, 0.6403], ["N", 0.1119, 0.5577, 0.3385], ["Si", 0.8509, 0.0695, 0.6211], ["Si", 0.7359, 0.8886, 0.29], ["Si", 0.0964, 0.5182, 0.8257], ["Si", 0.5458, 0.8823, 0.4208], ["N", 0.5903, 0.4296, 0.3622], ["N", 0.266, 0.2766, 0.5454], ["N", 0.0676, 0.3618, 0.8003], ["N", 0.8443, 0.4754, 0.3895], ["N", 0.8798, 0.0036, 0.4199], ["N", 0.8806, 0.8008, 0.6013], ["N", 0.2282, 0.6682, 0.806], ["Si", 0.132, 0.295, 0.6576], ["N", 0.0163, 0.8512, 0.3309], ["Si", 0.5307, 0.3686, 0.424], ["Si", 0.0042, 0.8645, 0.2696], ["N", 0.3644, 0.8864, 0.2187], ["N", 0.8436, 0.9608, 0.673], ["Si", 0.3739, 0.041, 0.8254], ["Si", 0.8017, 0.8559, 0.5533], ["N", 0.6876, 0.25, 0.3171], ["Si", 0.1713, 0.7687, 0.7809], ["N", 0.6115, 0.168, 0.7352], ["Si", 0.2938, 0.5927, 0.6315], ["Si", 0.1015, 0.2501, 0.5507], ["N", 0.8292, 0.4208, 0.7063], ["Si", 0.2435, 0.1611, 0.2938], ["N", 0.5588, 0.892, 0.7265], ["N", 0.1308, 0.0058, 0.4241], ["N", 0.5593, 0.4898, 0.8339], ["N", 0.8381, 0.7034, 0.6992], ["N", 0.3487, 0.2844, 0.4342], ["Si", 0.3866, 0.3053, 0.7091], ["N", 0.0974, 0.7975, 0.5544], ["N", 0.9722, 0.4891, 0.2383], ["Si", 0.8198, 0.3645, 0.8611], ["Si", 0.2175, 0.9745, 0.7034], ["N", 0.6686, 0.0337, 0.3865], ["Si", 0.9832, 0.7751, 0.5107], ["Si", 0.0105, 0.3376, 0.478], ["Si", 0.9372, 0.793, 0.7481], ["Si", 0.88, 0.1041, 0.7115], ["N", 0.3594, 0.1951, 0.3434], ["N", 0.9534, 0.6324, 0.478], ["N", 0.6114, 0.196, 0.5323], ["N", 0.6837, 0.3527, 0.8974], ["Si", 0.6837, 0.3417, 0.3652], ["N", 0.6413, 0.5227, 0.4568], ["Si", 0.5151, 0.1399, 0.6831], ["N", 0.3848, 0.518, 0.4861], ["Si", 0.5093, 0.7078, 0.3377], ["N", 0.8854, 0.3946, 0.5984], ["Si", 0.687, 0.3469, 0.7476], ["Si", 0.5559, 0.5972, 0.5909], ["N", 0.0534, 0.7665, 0.2349], ["N", 0.3865, 0.5745, 0.5828], ["N", 0.2906, 0.8264, 0.3031], ["Si", 0.7346, 0.1364, 0.3323], ["Si", 0.5775, 0.2834, 0.5835], ["N", 0.2033, 0.6458, 0.5928], ["N", 0.1053, 0.3485, 0.2821], ["Si", 0.5282, 0.0146, 0.5317], ["N", 0.2803, 0.5949, 0.2548], ["Si", 0.2337, 0.7647, 0.549], ["Si", 0.4468, 0.3818, 0.326], ["N", 0.3509, 0.3319, 0.269], ["N", 0.3622, 0.1407, 0.7034], ["Si", 0.2912, 0.3348, 0.4844], ["N", 0.8069, 0.0923, 0.7705], ["N", 0.0685, 0.1405, 0.8125], ["N", 0.3067, 0.3263, 0.6533], ["Si", 0.5807, 0.343, 0.8475], ["N", 0.0677, 0.4737, 0.4365], ["Si", 0.0399, 0.5194, 0.618], ["N", 0.8846, 0.8416, 0.8005], ["N", 0.0004, 0.6803, 0.7576], ["N", 0.9371, 0.9008, 0.5071], ["N", 0.8328, 0.2079, 0.8632], ["Si", 0.7045, 0.7806, 0.8119], ["Si", 0.0698, 0.9873, 0.8011], ["Si", 0.8167, 0.5834, 0.4318], ["Si", 0.2435, 0.7315, 0.3565], ["N", 0.6209, 0.7754, 0.4416], ["Si", 0.8027, 0.3156, 0.6515], ["H", 0.873, 0.4138, 0.2475], ["H", 0.3836, 0.8991, 0.1818], ["H", 0.9797, 0.5868, 0.2321], ["H", 0.8289, 0.8485, 0.2153], ["H", 0.7411, 0.1181, 0.8707], ["H", 0.6512, 0.3095, 0.9312], ["H", 0.5043, 0.5111, 0.8596], ["H", 0.4544, 0.8795, 0.8217]]}, "structure_after_r2scan": {"lattice_angstrom": [[10.97, 0.0, 0.0], [-5.485, 9.5, 0.0], [0.0, 0.0, 26.725]], "sites_fractional": [["W", 0.1034, 0.6039, 0.0557], ["S", 0.7738, 0.2718, 0.9991], ["S", 0.7725, 0.2725, 0.1158], ["W", 0.2716, 0.9386, 0.0562], ["S", 0.9368, 0.6047, 0.9973], ["S", 0.939, 0.6054, 0.1153], ["W", 0.1056, 0.1054, 0.0569], ["S", 0.7718, 0.7725, 0.9983], ["S", 0.7734, 0.7732, 0.1157], ["W", 0.2719, 0.4391, 0.0569], ["S", 0.9393, 0.1057, 0.9982], ["S", 0.9394, 0.1055, 0.116], ["W", 0.4383, 0.7721, 0.0562], ["S", 0.1051, 0.4374, 0.9976], ["S", 0.1057, 0.4399, 0.1155], ["W", 0.4383, 0.2727, 0.0572], ["S", 0.1051, 0.939, 0.9977], ["S", 0.1058, 0.9381, 0.1154], ["W", 0.6053, 0.6066, 0.0574], ["S", 0.2722, 0.2724, 0.9982], ["S", 0.2715, 0.2725, 0.1159], ["W", 0.7726, 0.9395, 0.0569], ["S", 0.439, 0.6054, 0.998], ["S", 0.438, 0.6066, 0.1157], ["W", 0.6055, 0.1057, 0.0569], ["S", 0.2713, 0.7717, 0.9971], ["S", 0.2687, 0.7689, 0.1137], ["W", 0.7719, 0.4393, 0.057], ["S", 0.4395, 0.1068, 0.998], ["S", 0.4382, 0.1056, 0.1152], ["W", 0.939, 0.7719, 0.0566], ["S", 0.604, 0.4406, 0.9992], ["S", 0.6054, 0.4395, 0.1161], ["W", 0.9399, 0.2722, 0.0572], ["S", 0.6062, 0.9398, 0.9979], ["S", 0.6051, 0.9385, 0.1154], ["Si", 0.5845, 0.6426, 0.4796], ["N", 0.6645, 0.7077, 0.5379], ["Si", 0.6712, 0.2022, 0.4677], ["N", 0.7039, 0.8067, 0.3452], ["Si", 0.1655, 0.2979, 0.7705], ["Si", 0.2454, 0.1683, 0.3854], ["Si", 0.9331, 0.6095, 0.7021], ["N", 0.9357, 0.2714, 0.3659], ["N", 0.5732, 0.4108, 0.7322], ["Si", 0.0425, 0.8018, 0.615], ["N", 0.8375, 0.0856, 0.2973], ["Si", 0.7797, 0.838, 0.4024], ["N", 0.4391, 0.2215, 0.839], ["N", 0.5611, 0.819, 0.2787], ["Si", 0.3792, 0.3138, 0.5964], ["Si", 0.8075, 0.8011, 0.6574], ["Si", 0.5203, 0.5012, 0.7716], ["N", 0.4539, 0.9908, 0.6539], ["Si", 0.9965, 0.4574, 0.3781], ["N", 0.8458, 0.2347, 0.4647], ["N", 0.7875, 0.9975, 0.5686], ["N", 0.1618, 0.7697, 0.4046], ["Si", 0.3041, 0.4652, 0.2778], ["N", 0.7386, 0.3871, 0.8085], ["N", 0.3784, 0.9348, 0.5596], ["N", 0.0763, 0.2278, 0.7145], ["Si", 0.4004, 0.7927, 0.2583], ["N", 0.3415, 0.3852, 0.7565], ["N", 0.8629, 0.873, 0.2524], ["N", 0.1311, 0.1702, 0.337], ["N", 0.9962, 0.5146, 0.8673], ["N", 0.0494, 0.194, 0.607], ["Si", 0.0236, 0.0395, 0.4587], ["N", 0.4269, 0.538, 0.3277], ["N", 0.5548, 0.4406, 0.5847], ["N", 0.8838, 0.7637, 0.4126], ["N", 0.8359, 0.1821, 0.6639], ["Si", 0.2415, 0.8966, 0.2505], ["Si", 0.5588, 0.7483, 0.7037], ["N", 0.628, 0.7058, 0.6483], ["Si", 0.0133, 0.2175, 0.3169], ["N", 0.616, 0.2752, 0.4238], ["Si", 0.4109, 0.862, 0.6986], ["Si", 0.1259, 0.6529, 0.4541], ["N", 0.1234, 0.4184, 0.5307], ["Si", 0.0595, 0.8526, 0.3885], ["N", 0.2098, 0.9422, 0.8193], ["N", 0.2589, 0.6954, 0.4971], ["Si", 0.6363, 0.0492, 0.7659], ["Si", 0.2953, 0.5688, 0.5289], ["N", 0.5986, 0.68, 0.7575], ["N", 0.5087, 0.0017, 0.815], ["N", 0.0929, 0.221, 0.4798], ["N", 0.3941, 0.7033, 0.6808], ["N", 0.4102, 0.1778, 0.5931], ["N", 0.0892, 0.9701, 0.7382], ["N", 0.4251, 0.7748, 0.378], ["Si", 0.3466, 0.0118, 0.6119], ["N", 0.1509, 0.463, 0.6499], ["N", 0.2816, 0.873, 0.7293], ["Si", 0.1139, 0.5178, 0.2736], ["Si", 0.9446, 0.2025, 0.8182], ["N", 0.1962, 0.0304, 0.2554], ["Si", 0.8447, 0.1381, 0.413], ["N", 0.0228, 0.6567, 0.6474], ["N", 0.558, 0.0058, 0.469], ["N", 0.185, 0.946, 0.6403], ["N", 0.6416, 0.2695, 0.6399], ["N", 0.1229, 0.5704, 0.3367], ["Si", 0.8679, 0.0811, 0.621], ["Si", 0.7484, 0.9011, 0.2888], ["Si", 0.1112, 0.5307, 0.8257], ["Si", 0.5571, 0.895, 0.4193], ["N", 0.601, 0.4405, 0.3602], ["N", 0.2798, 0.2894, 0.5442], ["N", 0.0813, 0.3736, 0.8011], ["N", 0.8556, 0.4859, 0.388], ["N", 0.8924, 0.0155, 0.4192], ["N", 0.8907, 0.8083, 0.6015], ["N", 0.2433, 0.6813, 0.8067], ["Si", 0.1456, 0.3065, 0.6579], ["N", 0.0383, 0.8645, 0.3294], ["Si", 0.5418, 0.3819, 0.4222], ["Si", 0.0197, 0.8795, 0.269], ["N", 0.381, 0.9029, 0.2175], ["N", 0.8568, 0.9712, 0.6734], ["Si", 0.3887, 0.0604, 0.8251], ["Si", 0.8167, 0.8677, 0.5531], ["N", 0.6977, 0.26, 0.3154], ["Si", 0.1858, 0.7816, 0.7819], ["N", 0.6243, 0.1801, 0.735], ["Si", 0.3074, 0.6039, 0.6314], ["Si", 0.1147, 0.2615, 0.5504], ["N", 0.8428, 0.4317, 0.7061], ["Si", 0.2559, 0.1755, 0.291], ["N", 0.5697, 0.9038, 0.7274], ["N", 0.1433, 0.0188, 0.4223], ["N", 0.5814, 0.515, 0.833], ["N", 0.8514, 0.7143, 0.6998], ["N", 0.3587, 0.2992, 0.4314], ["Si", 0.3989, 0.3157, 0.7084], ["N", 0.1022, 0.8005, 0.5547], ["N", 0.9825, 0.4986, 0.2362], ["Si", 0.8351, 0.3786, 0.8614], ["Si", 0.2278, 0.9854, 0.704], ["N", 0.6817, 0.0473, 0.3857], ["Si", 0.9916, 0.7823, 0.5103], ["Si", 0.0236, 0.3502, 0.4773], ["Si", 0.9501, 0.8025, 0.7489], ["Si", 0.8926, 0.1146, 0.7119], ["N", 0.3703, 0.2065, 0.3407], ["N", 0.9638, 0.6417, 0.4764], ["N", 0.6172, 0.2098, 0.53], ["N", 0.698, 0.3666, 0.897], ["Si", 0.6949, 0.3531, 0.3633], ["N", 0.652, 0.5351, 0.4552], ["Si", 0.527, 0.1506, 0.6828], ["N", 0.3969, 0.5306, 0.4858], ["Si", 0.5215, 0.7202, 0.3364], ["N", 0.8992, 0.4062, 0.5987], ["Si", 0.7014, 0.3591, 0.7473], ["Si", 0.5697, 0.6098, 0.5906], ["N", 0.0687, 0.7784, 0.2345], ["N", 0.4, 0.5863, 0.5827], ["N", 0.3025, 0.8367, 0.3009], ["Si", 0.7464, 0.1483, 0.3312], ["Si", 0.5888, 0.296, 0.5834], ["N", 0.2166, 0.6567, 0.5929], ["N", 0.1176, 0.362, 0.2808], ["Si", 0.5201, 0.0307, 0.5268], ["N", 0.2917, 0.6074, 0.2531], ["Si", 0.2406, 0.773, 0.5491], ["Si", 0.4583, 0.3943, 0.3242], ["N", 0.3626, 0.346, 0.267], ["N", 0.3737, 0.1512, 0.7039], ["Si", 0.3033, 0.3476, 0.4831], ["N", 0.819, 0.1035, 0.7711], ["N", 0.0784, 0.15, 0.8131], ["N", 0.3208, 0.3395, 0.6533], ["Si", 0.5994, 0.3609, 0.8468], ["N", 0.0808, 0.4851, 0.4352], ["Si", 0.054, 0.5306, 0.6189], ["N", 0.8944, 0.8467, 0.8023], ["N", 0.0146, 0.6909, 0.7582], ["N", 0.951, 0.9115, 0.5062], ["N", 0.8484, 0.2225, 0.8643], ["Si", 0.7122, 0.7655, 0.8115], ["Si", 0.0818, 0.9973, 0.8025], ["Si", 0.8282, 0.5948, 0.4303], ["Si", 0.2541, 0.7427, 0.3552], ["N", 0.6316, 0.7883, 0.4407], ["Si", 0.8148, 0.3252, 0.6516], ["H", 0.8848, 0.4155, 0.2423], ["H", 0.4064, 0.9231, 0.1813], ["H", 0.9843, 0.5918, 0.2285], ["H", 0.8452, 0.8646, 0.2149], ["H", 0.7575, 0.134, 0.8738], ["H", 0.6677, 0.3303, 0.9318], ["H", 0.5181, 0.5251, 0.8586], ["H", 0.4652, 0.8968, 0.8232]]}, "definitions": "The barrier for holes is the channel's valence edge less the insulator's, and that for electrons is the insulator's conduction edge less the channel's. By our own rule, the glass's valence edge passes over one filled level for every 20 anions, which in oxides usually puts it 0.2 to 0.7 eV under the highest, and with nitrogen can put it further. Its conduction edge passes over up to as many empty levels that are spread over fewer than ten atoms.", "run_times": ["r²SCAN and HSE06 on the channel in our DFT code, 2 runs (3 to 12 atoms): 22 to 28 s each on 16 vCPUs (AMD EPYC, Intel Xeon).", "melt, quench and vibrations of the glass with PET-MAD, 6 runs (133 atoms): 1,193 to 2,616 s each on 4 vCPUs (AMD EPYC, Intel Xeon).", "r²SCAN relaxation of the glass in our DFT code, 4 runs (133 atoms): 79 to 290 s each on 16 vCPUs (AMD EPYC, Intel Xeon).", "levels of the glass in our DFT code, once with HSE06 and twice with dielectric-dependent PBE0, 4 runs (133 atoms): 159 to 554 s each on 16 vCPUs (AMD EPYC).", "r²SCAN relaxation of the glass in our DFT code, with no result, 2 runs: 426 to 489 s each on 16 vCPUs (AMD EPYC, Intel Xeon).", "melt and quench of the film with PET-MAD, 16 runs (160 atoms): 2,621 to 3,256 s each on 4 vCPUs (AMD EPYC).", "relaxation of the sheet on the film with PET-MAD and D3, 16 runs (196 atoms): 550 to 832 s each on 4 vCPUs (AMD EPYC).", "r²SCAN+rVV10 relaxation of the stack in our DFT code, 16 runs (196 atoms): 64 to 168 s each on 16 vCPUs (AMD EPYC, Intel Xeon)."]}